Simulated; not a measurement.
{"material": "amorphous SiO₂/largely crystalline HfO₂ with an oxide layer of 75% Th and 25% Ge", "family": "dipole layers between amorphous silica and largely crystalline hafnia", "design": {"dopant": "Ge", "codopant": "Th", "share": 75}, "added_cations_1e14_per_cm2": {"Ge": 1.81, "Th": 5.44}, "method": "Learned potentials made this structure. NEP89 quenched the two films, and PET-MAD relaxed them, and then, with every mass set to 25 u, melted the middle of the stack at 5000 K, held it at 3200 K for 4.5 ps, cooled it to 1400 K in 9 ps and then to 100 K, and relaxed it. r²SCAN at 500 eV (PAW, Γ point, dipole correction) then relaxed it for up to 12 steps, towards 0.12 eV/Å. Atoms tagged 0 stayed where the potentials put them, and those tagged 2 moved as one body. The undoped stacks' and crystalline oxides' values were calculated beforehand in the DFT code, with the same PAW files. A threshold shift is the vacuum step of a blank, which is the same stack with a layer of HfO₂, less this stack's.", "check_against_measurements": "This method missed its check: for six elements, differences between mean shifts were 0.32 V off, where 0.25 was allowed and predicting no change gives 0.44. That supports a large change's direction, and not its size. The other quantities are unchecked. No measured shift was compared for Ge. No measured shift was compared for Th.", "limits": "There is no silicon channel, gate metal or fixed charge, and the layer was put at the interface by hand. The potentials have no explicit long-range electrostatics. PET-MAD's energies favour large dipoles more than r²SCAN's do, so it probably exaggerates differences between layers. The slab's free faces can set its gap. The melt's height is fixed by an assumed volume for each oxide, which the added thickness mostly repeats.", "note": "This is one small glass. Its step scatters from glass to glass by 0.6 to 1.2 V, depending on the layer, so only the mean of many is a prediction. A state's shares are as the DFT code divides it among the atoms, and another division would give other shares.", "zero_of_the_shifts": "The blank only adds HfO₂ to HfO₂, which should shift nothing, yet its vacuum step lies 0.26 ± 0.05 V from that of the stack with no layer, for an unknown cause. So the zero of these shifts is unsure by about that much, and those from the blank were mostly more negative than the measured ones.", "threshold_shift_of_all_cells_V": {"mean": -0.305, "standard_error": 0.062, "cells": 126, "mean_from_the_stack_with_no_layer": -0.036}, "r2SCAN": {"vacuum_step_hafnia_less_silica_eV": -0.677, "slab_gap_eV": 4.141, "highest_filled_state_shares": {"O": 0.95, "Si": 0.0, "Hf": 0.05, "Th": 0.0, "Ge": 0.0}, "lowest_empty_state_shares": {"O": 0.5, "Si": 0.02, "Hf": 0.2, "Th": 0.25, "Ge": 0.03}, "threshold_shift_V": -0.119, "largest_force_left_eV_per_angstrom": 0.063, "dopants": {"Ge": {"effective_coordination_number": 4.43, "oxygen_bond_angstrom": 1.806, "share_of_its_oxygens_on_Si": 0.11, "share_of_its_oxygens_on_Hf": 0.67}, "Th": {"effective_coordination_number": 5.54, "oxygen_bond_angstrom": 2.343, "share_of_its_oxygens_on_Si": 0.57, "share_of_its_oxygens_on_Hf": 0.39}}, "Si_O_Si_bridges": 39, "oxygens_on_one_Si": 18, "O_O_bonds": 0}, "structure_from_the_learned_potentials": {"cell_angstrom": [10.5, 10.5, 30.0], "elements": "O Si O O Si O O O Si O O O Si Si O O Si O O Si Si Si O O O O O O O Si Si O O Si O Si Si O Si O O O O O O O Si O O Si O Si O Si O Si O O O Si O O O Si O O Si Si O O O O O O Hf O O Hf O Hf O Hf O O Hf O O O O O O Hf O O Hf Hf O O Hf O Hf O O O O O O Hf Hf Hf O Hf O Hf Hf O Hf O O O O Hf O O O Hf Hf O O Hf O O O Hf O O Hf O O O Hf O O O Th O O O O O O O O O O Th Ge Th O Th O O Th O O Ge Th O", "tags": "111010011110011110000000011011011100110100001000111110100110100100001011222122221211212122112121111122112111112221121122112212211222121112221221111111111111111111111111", "positions_angstrom": [[0.446, 8.382, 12.99], [2.724, 0.913, 16.145], [5.989, 6.176, 9.278], [5.727, 4.44, 7.556], [6.159, 7.467, 11.374], [9.86, 3.636, 6.156], [4.069, 10.345, 7.895], [7.508, 7.897, 10.595], [3.376, 6.383, 14.728], [6.86, 3.841, 9.896], [6.266, 5.99, 12.004], [3.89, 1.062, 5.552], [5.192, 7.603, 6.34], [5.625, 1.826, 11.54], [0.866, 4.918, 10.386], [3.14, 5.932, 9.489], [1.525, 6.197, 9.587], [2.062, 2.992, 5.905], [9.553, 6.292, 6.314], [6.739, 4.906, 8.714], [4.602, 10.347, 6.35], [10.162, 10.208, 6.782], [0.714, 2.523, 8.092], [4.682, 3.587, 5.468], [3.867, 2.398, 7.811], [5.925, 9.17, 15.008], [2.539, 1.646, 12.288], [0.279, 1.008, 5.985], [8.843, 2.164, 9.346], [8.543, 8.655, 9.642], [3.622, 2.554, 6.191], [1.212, 7.511, 10.467], [5.009, 3.114, 12.369], [7.069, 8.392, 14.104], [6.201, 0.14, 6.517], [4.479, 6.776, 9.184], [0.58, 8.684, 11.421], [0.511, 1.503, 10.555], [4.22, 1.172, 8.837], [2.894, 0.997, 9.744], [7.399, 4.626, 5.58], [4.439, 8.884, 5.642], [8.222, 4.952, 8.027], [5.248, 6.187, 5.546], [5.364, 1.539, 9.916], [1.017, 6.368, 8.022], [5.783, 4.693, 5.963], [9.318, 7.638, 8.65], [4.454, 5.179, 14.308], [10.376, 4.697, 11.674], [1.772, 9.838, 11.44], [1.944, 0.899, 11.013], [5.879, 8.03, 17.802], [8.778, 4.847, 6.48], [5.192, 0.497, 12.338], [7.301, 9.563, 7.02], [8.658, 9.953, 6.241], [1.996, 5.716, 14.185], [7.447, 6.834, 14.436], [10.303, 7.266, 7.406], [7.258, 2.022, 11.604], [10.142, 0.188, 8.336], [4.367, 7.405, 7.711], [8.039, 2.927, 10.508], [7.586, 9.566, 8.622], [0.325, 8.695, 6.752], [10.347, 1.604, 9.104], [0.586, 2.57, 6.477], [9.024, 3.877, 11.339], [6.732, 8.081, 6.617], [9.707, 9.221, 10.663], [4.763, 7.772, 10.511], [8.755, 9.405, 22.518], [5.256, 6.683, 22.717], [1.756, 8.157, 24.102], [5.173, 5.895, 18.992], [3.497, 1.761, 24.526], [0.002, 0.32, 22.996], [5.249, 4.153, 22.52], [0.002, 5.569, 23.003], [0.089, 5.239, 20.958], [5.258, 8.156, 24.107], [3.481, 5.495, 20.886], [9.078, 4.545, 14.51], [7.003, 0.319, 23.004], [10.279, 0.204, 20.884], [7.001, 1.758, 24.532], [7.141, 0.653, 16.774], [0.006, 9.452, 24.47], [1.753, 6.682, 22.715], [3.517, 6.691, 16.324], [8.796, 4.584, 20.226], [1.752, 1.433, 22.71], [9.788, 2.401, 17.312], [8.75, 2.905, 24.107], [3.434, 6.771, 18.287], [3.566, 0.109, 20.885], [3.322, 1.545, 14.742], [10.26, 1.367, 19.246], [1.714, 0.313, 19.094], [1.75, 2.904, 24.104], [7.009, 9.452, 24.48], [1.72, 7.891, 18.42], [3.442, 2.989, 20.52], [3.505, 7.012, 24.526], [7.051, 10.433, 20.828], [4.987, 0.093, 18.735], [5.141, 4.334, 20.362], [0.734, 4.024, 17.359], [5.676, 9.811, 16.954], [0.002, 1.758, 24.528], [3.503, 5.569, 23.001], [8.754, 6.683, 22.716], [3.515, 1.465, 19.239], [1.867, 4.356, 20.425], [8.752, 1.436, 22.714], [10.374, 7.144, 18.02], [2.311, 5.089, 18.472], [3.508, 9.455, 24.478], [0.007, 7.01, 24.531], [8.721, 2.705, 19.74], [1.804, 9.148, 20.211], [5.261, 9.403, 22.521], [5.253, 1.432, 22.718], [6.962, 5.149, 20.932], [8.756, 8.156, 24.104], [7.002, 5.568, 23.005], [1.095, 2.934, 19.212], [7.504, 5.12, 18.496], [3.502, 0.319, 23.0], [6.993, 4.201, 24.481], [1.759, 9.404, 22.517], [3.665, 8.197, 19.896], [5.25, 2.907, 24.106], [6.747, 7.912, 20.324], [9.184, 10.311, 18.53], [5.304, 9.394, 20.432], [8.744, 4.155, 22.523], [7.007, 7.009, 24.532], [1.75, 4.154, 22.521], [8.692, 9.182, 20.252], [10.495, 4.201, 24.477], [3.498, 4.204, 24.478], [10.498, 8.187, 20.181], [9.487, 0.031, 15.975], [9.928, 6.046, 12.357], [6.173, 8.474, 12.698], [3.598, 7.781, 13.932], [10.014, 5.109, 18.582], [8.474, 9.156, 14.317], [10.009, 8.295, 16.4], [6.568, 3.68, 15.68], [9.459, 1.675, 14.404], [0.622, 3.677, 12.778], [0.402, 5.855, 16.465], [6.713, 4.698, 13.715], [10.191, 3.219, 14.331], [7.268, 2.927, 17.542], [1.134, 3.338, 15.379], [10.12, 6.88, 14.437], [2.998, 1.965, 17.342], [3.806, 10.135, 16.187], [3.98, 9.842, 13.638], [8.483, 7.589, 18.707], [1.235, 0.329, 15.986], [6.801, 6.815, 18.843], [2.938, 3.453, 13.573], [5.492, 2.866, 19.008]]}, "structure_after_r2SCAN": {"cell_angstrom": [10.5, 10.5, 30.0], "elements": "O Si O O Si O O O Si O O O Si Si O O Si O O Si Si Si O O O O O O O Si Si O O Si O Si Si O Si O O O O O O O Si O O Si O Si O Si O Si O O O Si O O O Si O O Si Si O O O O O O Hf O O Hf O Hf O Hf O O Hf O O O O O O Hf O O Hf Hf O O Hf O Hf O O O O O O Hf Hf Hf O Hf O Hf Hf O Hf O O O O Hf O O O Hf Hf O O Hf O O O Hf O O Hf O O O Hf O O O Th O O O O O O O O O O Th Ge Th O Th O O Th O O Ge Th O", "tags": "111010011110011110000000011011011100110100001000111110100110100100001011222122221211212122112121111122112111112221121122112212211222121112221221111111111111111111111111", "positions_angstrom": [[0.416, 8.401, 12.981], [2.568, 0.874, 15.998], [5.996, 6.189, 9.252], [5.727, 4.44, 7.556], [6.128, 7.461, 11.303], [9.86, 3.636, 6.156], [4.069, 10.345, 7.895], [7.509, 7.875, 10.573], [3.251, 6.398, 14.569], [6.817, 3.806, 9.858], [6.18, 5.972, 11.889], [3.89, 1.062, 5.552], [5.192, 7.603, 6.34], [5.624, 1.817, 11.528], [0.866, 4.906, 10.318], [3.149, 5.916, 9.49], [1.537, 6.201, 9.573], [2.062, 2.992, 5.905], [9.553, 6.292, 6.314], [6.739, 4.906, 8.714], [4.602, 10.347, 6.35], [10.162, 10.208, 6.782], [0.714, 2.523, 8.092], [4.682, 3.587, 5.468], [3.867, 2.398, 7.811], [5.762, 9.097, 14.893], [2.539, 1.618, 12.238], [0.279, 1.008, 5.985], [8.828, 2.143, 9.311], [8.54, 8.651, 9.638], [3.622, 2.554, 6.191], [1.227, 7.51, 10.458], [4.99, 3.112, 12.308], [6.935, 8.364, 14.01], [6.201, 0.14, 6.517], [4.479, 6.776, 9.184], [0.566, 8.67, 11.411], [0.491, 1.494, 10.557], [4.22, 1.172, 8.837], [2.873, 0.988, 9.712], [7.399, 4.626, 5.58], [4.439, 8.884, 5.642], [8.222, 4.952, 8.027], [5.248, 6.187, 5.546], [5.363, 1.524, 9.906], [1.017, 6.368, 8.022], [5.783, 4.693, 5.963], [9.318, 7.638, 8.65], [4.334, 5.196, 14.18], [10.337, 4.714, 11.573], [1.768, 9.822, 11.41], [1.926, 0.881, 10.977], [5.755, 7.975, 17.61], [8.778, 4.847, 6.48], [5.212, 0.488, 12.314], [7.301, 9.563, 7.02], [8.658, 9.953, 6.241], [1.867, 5.714, 14.057], [7.332, 6.813, 14.347], [10.303, 7.266, 7.406], [7.26, 2.022, 11.582], [10.142, 0.188, 8.336], [4.367, 7.405, 7.711], [8.013, 2.911, 10.459], [7.586, 9.566, 8.622], [0.325, 8.695, 6.752], [10.347, 1.604, 9.104], [0.586, 2.57, 6.477], [8.986, 3.915, 11.222], [6.732, 8.081, 6.617], [9.705, 9.219, 10.652], [4.746, 7.814, 10.445], [8.521, 9.309, 22.312], [5.021, 6.586, 22.512], [1.522, 8.06, 23.897], [4.943, 5.837, 18.802], [3.263, 1.664, 24.321], [-0.232, 0.224, 22.791], [5.014, 4.057, 22.315], [-0.232, 5.473, 22.798], [-0.145, 5.161, 20.75], [5.024, 8.06, 23.902], [3.245, 5.426, 20.677], [8.964, 4.49, 14.331], [6.769, 0.222, 22.798], [10.049, 0.131, 20.69], [6.767, 1.662, 24.326], [6.967, 0.594, 16.586], [-0.229, 9.355, 24.264], [1.519, 6.586, 22.509], [3.356, 6.699, 16.163], [8.566, 4.508, 20.024], [1.518, 1.336, 22.505], [9.579, 2.282, 17.107], [8.515, 2.809, 23.902], [3.197, 6.696, 18.12], [3.334, 0.02, 20.689], [3.239, 1.565, 14.665], [10.046, 1.277, 19.054], [1.498, 0.244, 18.897], [1.516, 2.808, 23.898], [6.774, 9.356, 24.274], [1.508, 7.832, 18.241], [3.209, 2.92, 20.349], [3.271, 6.916, 24.321], [6.831, 10.345, 20.625], [4.803, 0.023, 18.571], [4.906, 4.262, 20.158], [0.518, 3.952, 17.195], [5.511, 9.755, 16.804], [-0.232, 1.661, 24.322], [3.269, 5.473, 22.796], [8.52, 6.586, 22.51], [3.339, 1.4, 19.08], [1.636, 4.278, 20.231], [8.518, 1.339, 22.509], [10.162, 7.075, 17.866], [2.081, 5.01, 18.278], [3.273, 9.358, 24.273], [-0.228, 6.914, 24.326], [8.501, 2.632, 19.539], [1.596, 9.083, 20.004], [5.026, 9.307, 22.316], [5.019, 1.335, 22.512], [6.726, 5.065, 20.728], [8.522, 8.06, 23.899], [6.768, 5.471, 22.8], [0.856, 2.86, 19.036], [7.257, 5.025, 18.294], [3.268, 0.222, 22.795], [6.759, 4.104, 24.276], [1.525, 9.307, 22.312], [3.456, 8.122, 19.7], [5.015, 2.81, 23.901], [6.517, 7.816, 20.15], [8.978, 10.22, 18.341], [5.09, 9.297, 20.242], [8.51, 4.059, 22.318], [6.773, 6.912, 24.327], [1.516, 4.057, 22.315], [8.475, 9.098, 20.059], [10.261, 4.104, 24.272], [3.264, 4.107, 24.273], [10.288, 8.116, 19.988], [9.338, -0.008, 15.785], [9.89, 6.083, 12.212], [6.088, 8.467, 12.598], [3.475, 7.765, 13.74], [9.763, 5.014, 18.373], [8.316, 9.168, 14.175], [9.835, 8.241, 16.261], [6.383, 3.559, 15.498], [9.375, 1.614, 14.169], [0.554, 3.663, 12.654], [0.227, 5.792, 16.308], [6.604, 4.68, 13.617], [10.079, 3.164, 14.155], [7.066, 2.828, 17.377], [0.99, 3.296, 15.237], [10.026, 6.828, 14.332], [2.776, 1.917, 17.211], [3.642, 10.094, 16.042], [3.855, 9.848, 13.499], [8.279, 7.467, 18.573], [1.096, 0.288, 15.755], [6.583, 6.727, 18.662], [2.851, 3.456, 13.512], [5.241, 2.781, 18.822]]}, "run_times": ["melt and quench of 2 cells with the learned potential PET-MAD, 64 runs (168 atoms): 3,576 to 6,918 s each on 4 vCPUs (AMD EPYC, Intel Xeon).", "r²SCAN relaxation, 127 runs (168 atoms): 183 to 1,219 s each on 16 vCPUs (AMD EPYC, Intel Xeon).", "HSE06 single point, 4 runs (168 atoms): 518 to 1,259 s each on 16 vCPUs (AMD EPYC, Intel Xeon)."]}